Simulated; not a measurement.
{"formula": "Ru5Ir3", "space_group": "Pmm2", "property": "electric field gradients and quadrupole couplings", "method": {"name": "r²SCAN", "program": "dft", "known_error": "These runs use's own PAW data, which differ from the ground state's."}, "notes": ["The gradients are for atoms at rest. Vzz is the tensor's principal value of largest size. A coupling is the size of eQVzz/h, for the isotope's tabulated quadrupole moment Q (Stone, IAEA, INDC(NDS)-0833, 2021). A site's number counts its element's sites in the structure's order.", "Spin–orbit coupling is left out, which can move the gradients at and beside Ir. In our tests it moved some heavy elements' by next to nothing, and Bi's in Bi₂Se₃ by over half."], "caution": "Some of these results are doubtful; see the notes after them.", "values": {"sites": {"Ru1": {"Vzz_1e21_V_per_m2": -0.21, "asymmetry": 0.39, "isotope": "101Ru", "quadrupole_coupling_size_MHz": 2.3, "highest_NQR_line_MHz": 0.67}, "Ru2": {"Vzz_1e21_V_per_m2": -0.47, "asymmetry": 0.06, "isotope": "101Ru", "quadrupole_coupling_size_MHz": 5.18, "highest_NQR_line_MHz": 1.55}, "Ru3": {"Vzz_1e21_V_per_m2": null}, "Ru4": {"Vzz_1e21_V_per_m2": null}, "Ru5": {"Vzz_1e21_V_per_m2": 0.31, "asymmetry": 0.67, "isotope": "101Ru", "quadrupole_coupling_size_MHz": 3.45, "highest_NQR_line_MHz": 0.964}, "Ir1": {"Vzz_1e21_V_per_m2": 1.41, "asymmetry": 0.36, "Vzz_axis": "along c", "isotope": "191Ir", "quadrupole_coupling_size_MHz": 27.8, "highest_NQR_line_MHz": 14.2}, "Ir2": {"Vzz_1e21_V_per_m2": 0.76, "asymmetry": 0.45, "Vzz_axis": "along c", "isotope": "191Ir", "quadrupole_coupling_size_MHz": 15.0, "highest_NQR_line_MHz": 7.75}, "Ir3": {"Vzz_1e21_V_per_m2": -2.02, "asymmetry": 0.34, "Vzz_axis": "along b", "isotope": "191Ir", "quadrupole_coupling_size_MHz": 39.9, "highest_NQR_line_MHz": 20.4}}}, "structure": {"cell": {"a": 2.718, "b": 4.298, "c": 9.425}, "sites": [["Ru", "1a", 0, 0, 0], ["Ru", "1a", 0, 0, 0.4924], ["Ru", "1b", 0, 0.5, 0.165], ["Ru", "1c", 0.5, 0, 0.2476], ["Ru", "1d", 0.5, 0.5, 0.41], ["Ir", "1b", 0, 0.5, 0.6605], ["Ir", "1c", 0.5, 0, 0.7458], ["Ir", "1d", 0.5, 0.5, 0.9167]], "relaxed_in": "r²SCAN", "starting_structure": "a calculated one from the Alexandria database"}, "ground_state": {"method": "r²SCAN", "program": "dft", "energy_above_hull_meV_per_atom": 31, "magnetic_order": "none"}, "notes_on_the_results": {"notes": ["In 10²¹ V/m², Vzz comes out as +0.32 (asymmetry 0.31) at Ru3 and +0.19 (asymmetry 0.72) at Ru4. That isn't given as a value, since it changes much with the k-points.", "At Ir1, a coarser mesh of k-points changes the gradient by 13%.", "At Ir2, a coarser mesh of k-points changes the gradient by 17%.", "By Löwdin's projections in the DFT code, Ir1's d orbitals hold 7.84 electrons, and dxy + dx²−y² − (dxz + dyz)/2 − dz² is −0.06, with z along the axis of Vzz; Ir2's d orbitals hold 7.85 electrons, and dxy + dx²−y² − (dxz + dyz)/2 − dz² is −0.06, with z along the axis of Vzz; Ir3's d orbitals hold 7.83 electrons, and dxy + dx²−y² − (dxz + dyz)/2 − dz² is +0.05, with z along the axis of Vzz. These counts move charge from anions to cations, so they compare only between sites with like neighbours, and to about 0.03 electron. A positive imbalance makes Vzz more positive, but uneven p orbitals, which aren't counted, often outweigh it.", "The gradient at Ir1, Ir2 and Ir3 is less sure than the known error says.", "At Ru1, Ru2 and Ru5, a coarser mesh of k-points may change the gradient by up to a quarter, or by 0.04 × 10²¹ V/m² where it is small."]}, "run_times": {"this_property": ["r²SCAN single point with electric field gradients (8 atoms, 3,528 k-points): 80 s on 4 vCPUs (Intel Xeon).", "r²SCAN single point with electric field gradients on a coarser k-mesh as a check (8 atoms, 1,650 k-points): 2.2 min on 4 vCPUs (Intel Xeon).", "r²SCAN single point (8 atoms, 792 k-points): 40 s on 4 vCPUs (AMD EPYC).", "Together these used 17 vCPU-minutes."]}}